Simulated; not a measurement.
{"formula": "Cr4OF11", "space_group": "P2", "property": "Bader charges", "method": {"name": "r²SCAN+U (U = 1 eV on Cr), with Bader's analysis of the density", "program": "our DFT code", "known_error": "In our tests on over 100 crystals, our DFT code's and VASP's mean charges of an element differed by 0.01 e in the median, and by about 0.3 e at most, in perchlorates, where our DFT code's match a calculation with all the electrons."}, "notes": ["A Bader charge is not an oxidation state: in a salt it's usually smaller, and in an alloy it also counts how the atoms share the space.", "Our own script averages the atoms' charges, and gives any maximum of the density on a bond between two like atoms of a non-metal or metalloid to those atoms.", "The remaining notes are on the crystal's structure and ground state.", "In our tests on five chlorides and bromides, the gap in r²SCAN with a U was up to 1.5 eV too narrow. We have tested no fluoride, whose gap may be several eV too narrow.", "r²SCAN+U can choose the wrong magnetic order, or give one to a crystal that really has none."], "caution": "The crystal's structure or ground state is in some doubt; see the notes after the results.", "values": {"mean_charges_e": {"Cr": 2.12, "O": -0.81, "F": -0.7}, "mean_basin_volumes_Å3": {"Cr": 7.3, "O": 13.2, "F": 12.8}}, "structure": {"cell": {"a": 5.251, "b": 4.929, "c": 7.094, "beta": 95.22}, "sites": [["Cr", "2e", 0.0004, 0, 0.2375], ["Cr", "2e", 0.4992, 0.4951, 0.7498], ["O", "1a", 0, 0.126, 0], ["F", "1b", 0, 0.8792, 0.5], ["F", "1c", 0.5, 0.3557, 0], ["F", "1d", 0.5, 0.6328, 0.5], ["F", "2e", 0.1838, 0.6791, 0.1838], ["F", "2e", 0.1845, 0.3106, 0.6853], ["F", "2e", 0.315, 0.1803, 0.3164], ["F", "2e", 0.3152, 0.8107, 0.8175]], "relaxed_in": "r²SCAN+U (U = 1 eV on Cr)", "starting_structure": "a calculated one from the Alexandria database"}, "ground_state": {"method": "r²SCAN+U", "program": "our DFT code", "energy_above_hull_meV_per_atom": 30, "magnetic_order": "ferromagnetic", "kind_of_order_is_decided_in_this_method": false}, "notes_on_the_results": {"notes": ["The remaining notes are on the crystal's structure and ground state.", "The magnetic order is undecided, since the lowest states are too close to rank with confidence."]}, "run_times": {"this_property": ["Our DFT code, r²SCAN+U single point with Bader charges (16 atoms, 200 k-points, spin-polarised): 38 s on 16 vCPUs (AMD EPYC)."]}}